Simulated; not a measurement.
{"property": "how strain changes a hop's barrier", "host": "quartz-type GeO2", "formula": "GeO2", "defect": "an interstitial Sn", "symbol": "Sn_i", "method": "Plane-wave PAW DFT, in a supercell of 126 sites with one k-point away from Γ, Gaussian smearing of 0.01 eV and no symmetry, at 0 K and without vibrations, dispersion or spin–orbit coupling. The starts are the lowest form and the highest saddle of the lowest path for long-range travel that a search with elastic bands had found in r²SCAN, without strain and with an older build. r²SCAN relaxed the atoms to 0.005 eV/Å without strain, and to 0.01 at each strain of the series. The saddle, to twice those forces, came from a minimum-mode search that tested its curvature and order once but not its ends, and was mostly followed by relaxations across that mode and our own Newton steps along it. HSE06 and PBEsol each moved the atoms again, without strain. Each method has its own lattice and elastic constants, and its cutoff's middle is 570 eV in r²SCAN, 510 eV in HSE06 and 510 eV in PBEsol. Each relaxed cell was searched for lower electronic states. A strained one starts from the unstrained structure and magnetic order, so another form may come lower under strain. Dipoles come from the stress less the perfect supercell's, averaged over the defect's own symmetry. Charged formation energies have Kumagai and Oba's correction, with r²SCAN's static permittivity and its slope in the strain. Their dipoles take the band edge's own slope, in place of the program's estimated offset. A barrier is a plain difference of energies.", "known_error": "This kind missed its check against measurements. The main methods missed five measured migration volumes, all small, by 93% of their mean size on average. Only one was in a host with a gap, germanium, where r²SCAN has the right sign but over twice the size. No saddle's anisotropy was checked. A migration volume can depend on the supercell's size, mostly in oxides and Ge. In r²SCAN a larger supercell changed 13 of 77 migration volumes by over 10% and 0.5 Å³, with a median of 19% among those. Ten of them were among the 32 in oxides, and two among the five in Ge.", "definitions": "Strain and stress are positive in tension. The conventional cell's a lies along x and its b in the plane of x and y, and tensors are listed as xx, yy, zz, yz, xz and xy. The elastic dipole is minus the formation energy's slope in the strain, with the atoms' chemical potentials fixed. The relaxation volume is that energy's slope in the pressure, where 1 Å³ is 6.24 meV/GPa. It's the crystal's change of volume at a fixed number of sites. An atom's listed neighbours are only its nearest, and may leave out bonds that are over about a tenth longer. A charged defect's values depend on where its electrons go, and have the Fermi level tied to the valence band's top unless they name the conduction band. Where a strain splits either edge, dipoles and slopes take its mean. The barrier is the saddle's energy over the lowest form's, which needn't lie beside it, and leaves out the defect's formation. The migration dipole is the saddle's less the mean over the lowest form's orientations, and a positive migration volume means that pressure raises the barrier. Under biaxial strain the crystal is a film on the named plane with a free face, and under uniaxial stress a bar along the named direction with free sides, both by linear elasticity. Slopes are for the printed orientation under each equivalent plane or direction. The series takes at each sign the one that lowers the energy most, as if the defect could turn, and does so for the form and the saddle separately, so it gives the easiest copy of this hop, which needn't be enough for long-range travel. The barrier's slopes hold only while a strain splits the lowest form's orientations by less than kT.", "notes": ["This charge needn't be the stable one at a given Fermi level.", "Without strain, one such path runs only along one line, or any equivalent one, and the search found none as low that spreads further."], "host_crystal": {"space_group": "P3_121", "a_b_c_Å": {"r²SCAN": [4.987, 4.987, 5.675], "HSE06": [5.066, 5.066, 5.698], "PBEsol": [4.989, 4.989, 5.691]}, "volume_per_atom_Å3": {"r²SCAN": 13.58, "HSE06": 14.07, "PBEsol": 13.63}, "bulk_modulus_GPa": {"r²SCAN": 40, "HSE06": 37, "PBEsol": 36}, "elastic_constants_in_r²SCAN_GPa": {"C11": 62, "C12": 24, "C13": 25, "C33": 111, "C44": 34, "C66": 19}, "band_gap_eV": {"r²SCAN": 4.22, "HSE06": 5.51, "PBEsol": 3.38}, "gap_under_pressure_meV_per_GPa": {"r²SCAN": 41.7, "HSE06": 56.0, "PBEsol": 31.1}}, "lowest_form": {"charge": 2, "net_spin_μB": 0, "structure_in_r²SCAN": {"point_group_within_0.1_Å": "1", "in_words": "One Sn lies between the sites, with 2 O at 2.30 to 2.31 Å and 4 O at 2.49 to 2.64 Å. One O has 2 Ge at 1.79 to 1.80 Å, and lies 0.56 Å from a site of O, which in the perfect crystal has 2 neighbours at a mean 1.75 Å. The host's other largest moves are O by 0.57 Å, Ge by 0.46 Å, Ge by 0.43 Å and Ge by 0.40 Å.", "nearest_atoms_Å": ["O 0.96 0.58 0.25", "Sn -0.96 -0.58 -0.25", "Ge 1.90 -0.82 0.85", "Ge 0.87 1.72 -1.15", "O -2.95 -1.71 -0.55", "O -0.56 -2.66 -1.56", "O -0.22 0.83 -2.26", "O 0.60 -1.97 1.28", "O -2.46 -0.53 1.93", "Ge -2.20 -3.23 -1.11"]}, "Bader_charges_and_volumes_in_r²SCAN": "Sn +1.53 e and 18.4 Å³; O -1.32 e and 13.7 Å³; the perfect host's Ge +2.56 e and 7.6 Å³; the perfect host's O -1.28 e and 16.6 Å³", "elastic_dipole_eV": {"r²SCAN": [10.0, 4.6, 5.6, 0.3, 1.3, 5.0], "HSE06": [8.3, 3.7, 3.9, 0.0, 0.5, 4.2], "PBEsol": [9.2, 3.6, 5.5, 0.2, 0.8, 4.8]}, "relaxation_volume_Å3": {"r²SCAN": 28.1, "HSE06": 24.1, "PBEsol": 27.8}, "relaxation_volume_with_the_Fermi_level_at_the_conduction_band_Å3": {"r²SCAN": 41.5, "HSE06": 42.1, "PBEsol": 37.8}}, "saddle": {"charge": 2, "net_spin_μB": 0, "structure_in_r²SCAN": {"point_group_within_0.1_Å": "1", "in_words": "One Sn lies between the sites, with 2 O at 2.21 to 2.22 Å and 2 O at 2.46 Å. One O has 2 Ge at 1.81 to 1.82 Å and 1 Sn at 2.21 Å, and lies 0.50 Å from a site of O, which in the perfect crystal has 2 neighbours at a mean 1.75 Å. The host's other largest moves are Ge by 0.67 Å, O by 0.49 Å, O by 0.42 Å and O by 0.40 Å.", "nearest_atoms_Å": ["O 0.88 0.63 -0.23", "Sn -0.88 -0.63 0.23", "Ge 2.08 -0.62 0.30", "Ge 0.69 1.80 -1.61", "O 0.87 -1.87 0.81", "O -2.90 -1.15 -1.07", "O -2.85 -0.09 1.60", "O 2.81 -1.03 -1.18", "O 2.79 -0.23 1.79"]}, "Bader_charges_and_volumes_in_r²SCAN": "Sn +1.53 e and 19.7 Å³; O -1.32 e and 14.1 Å³", "elastic_dipole_eV": {"r²SCAN": [12.7, 1.5, 5.1, 2.5, 0.3, 0.5], "HSE06": [11.0, 0.8, 3.4, 1.9, 0.0, 0.0], "PBEsol": [11.7, 1.0, 4.9, 2.2, 0.3, 0.5]}, "relaxation_volume_Å3": {"r²SCAN": 27.1, "HSE06": 23.5, "PBEsol": 26.9}, "relaxation_volume_with_the_Fermi_level_at_the_conduction_band_Å3": {"r²SCAN": 40.4, "HSE06": 41.4, "PBEsol": 36.9}}, "hop": {"largest_moves_between_its_ends": "Sn by (0.0, 0.8, -1.9) Å", "barrier_eV": {"r²SCAN": 0.19, "HSE06": 0.22, "PBEsol": 0.24}, "migration_dipole_eV": {"r²SCAN": [5.4, -5.8, -0.5, 2.5, 0.3, 0.5], "HSE06": [5.0, -5.2, -0.5, 1.9, 0.0, 0.0], "PBEsol": [5.3, -5.5, -0.6, 2.2, 0.3, 0.5]}, "migration_volume_Å3": {"r²SCAN": -1.0, "HSE06": -0.7, "PBEsol": -0.8}, "slopes_of_the_barrier": {"meV_per_%_of_biaxial_strain": {"(0 0 1)": {"r²SCAN": 2, "HSE06": 0, "PBEsol": -1}}, "meV_per_%_of_strain_under_uniaxial_stress": {"[1 0 0]": {"r²SCAN": -74, "HSE06": -66, "PBEsol": -72}, "[1 1 0]": {"r²SCAN": 32, "HSE06": 33, "PBEsol": 30}, "[0 1 0]": {"r²SCAN": 44, "HSE06": 33, "PBEsol": 41}}}, "classical_rates_with_an_assumed_prefactor_of_1e13_per_s": {"at_400_°C": {"log10_of_hops_per_s": {"r²SCAN": 11.6, "HSE06": 11.3, "PBEsol": 11.2}, "factor_at_1_GPa_of_pressure": {"r²SCAN": 1.1, "HSE06": 1.1, "PBEsol": 1.1}, "range_of_the_methods_in_decades": 0.3}}}, "agreement_of_the_methods": "Each of the defect's volumes and slopes has 3 methods. Of the 8 that aren't close to zero, they agree on every sign, and their range is a median 12% of the largest size.", "series_in_r²SCAN": {"hydrostatic_pressure": {"volume_change_%": [-1.5, 0.0, 1.5], "pressure_GPa": [0.62, 0.0, -0.58], "lowest_form": {"mean_distance_from_Sn_to_its_4_nearest_O_Å": [2.413, 2.417, 2.421]}, "saddle": {"mean_distance_from_Sn_to_its_4_nearest_O_Å": [2.335, 2.338, 2.34]}, "barrier_eV": [0.188, 0.192, 0.195]}, "biaxial_strain_on_(0 0 1)": {"strain_%": [-2.0, -1.0, 0.0, 1.0, 2.0], "stress_GPa": [-1.6, -0.77, 0.0, 0.72, 1.4], "volume_change_per_unit_strain": 1.54, "lowest_form": {"mean_distance_from_Sn_to_its_4_nearest_O_Å": [2.408, 2.414, 2.417, 2.42, 2.425]}, "saddle": {"mean_distance_from_Sn_to_its_4_nearest_O_Å": [2.329, 2.334, 2.338, 2.341, 2.345]}, "barrier_eV": [0.187, 0.189, 0.192, 0.194, 0.196]}, "uniaxial_stress_along_[1 0 0]_unless_another_is_named": {"strain_%": [-1.0, 0.0, 1.0], "stress_GPa": [-0.51, 0.0, 0.51], "volume_change_per_unit_strain": 0.52, "lowest_form": {"direction": ["[0 1 0]", null, "[1 1 0]"], "mean_distance_from_Sn_to_its_4_nearest_O_Å": [2.421, 2.417, 2.414]}, "saddle": {"direction": ["[0 1 0]", null, "[1 0 0]"], "mean_distance_from_Sn_to_its_4_nearest_O_Å": [2.339, 2.338, 2.346]}, "barrier_eV": [0.227, 0.192, 0.161]}}, "run_times": ["r²SCAN relaxation and search for lower states of the perfect supercell, in the DFT code (126 atoms): 163 s on 8 vCPUs (AMD EPYC).", "r²SCAN relaxation and search for lower states, in the DFT code (127 atoms): 178 s on 8 vCPUs (AMD EPYC 9755).", "r²SCAN relaxations and searches for lower states under strain of the perfect supercell, in the DFT code, 5 runs (126 atoms): 282 to 510 s each on 8 vCPUs (AMD EPYC).", "r²SCAN relaxations and searches for lower states under strain, in the DFT code (127 atoms): 1,126 s on 8 vCPUs (AMD EPYC 9755).", "r²SCAN saddle search and search for lower states, in the DFT code (127 atoms): 844 s on 8 vCPUs (AMD EPYC 9755).", "r²SCAN saddle searches and searches for lower states under strain, in the DFT code (127 atoms): 1,184 s on 8 vCPUs (AMD EPYC 9755).", "HSE06 relaxation and search for lower states of the perfect supercell, in the DFT code (126 atoms): 28 s on one H200.", "HSE06 relaxation and search for lower states, in the DFT code (127 atoms): 27 s on one H100.", "HSE06 saddle search and search for lower states, in the DFT code (127 atoms): 34 s on one H100.", "PBEsol relaxation and search for lower states of the perfect supercell, in the DFT code (126 atoms): 83 s on 8 vCPUs (AMD EPYC).", "PBEsol relaxation and search for lower states, in the DFT code (127 atoms): 152 s on 8 vCPUs (AMD EPYC 9755).", "PBEsol saddle search and search for lower states, in the DFT code (127 atoms): 97 s on 8 vCPUs (AMD EPYC 9755)."]}